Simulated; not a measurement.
{"formula": "C24H42As2Cl2Pt", "space_group": "P-1", "property": "band gap under pressure", "method": {"name": "r²SCAN+rVV10, from cells of slightly less and more volume with the shape and atoms relaxed, at 0 K", "program": "dft", "known_error": "In our tests of r²SCAN on nine mostly stiff crystals without moments, the gap's dE/d ln V was on average 1.0 eV from the measured one and its dE/dP 7 meV per GPa, though a soft crystal's error per GPa can be many times that."}, "notes": ["Its molecules, chains or layers are only weakly bound to one another, so the modulus, and any slope per GPa, is rough.", "The slopes leave out spin–orbit coupling, which can change them.", "The remaining notes are on the crystal's structure and ground state.", "In a crystal of molecules, the gap in r²SCAN+rVV10 was typically 35 to 45% narrower than by G₀W₀ in our tests.", "With spin–orbit coupling a gap in r²SCAN+rVV10 is usually too narrow, so it needn't be nearer the real one than the gap without."], "caution": "Some of these results are doubtful; see the notes after them.", "structure": {"cell": {"a": 8.711, "b": 9.067, "c": 9.3, "alpha": 109.58, "beta": 103.51, "gamma": 95.64}, "sites": [["Pt", "1a", 0, 0, 0], ["C", "2i", 0.0842, 0.7512, 0.6169], ["C", "2i", 0.1294, 0.1973, 0.7392], ["C", "2i", 0.1663, 0.47, 0.1512], ["C", "2i", 0.247, 0.4726, 0.7826], ["C", "2i", 0.249, 0.8461, 0.654], ["C", "2i", 0.2553, 0.318, 0.7341], ["C", "2i", 0.2872, 0.3787, 0.2039], ["C", "2i", 0.3247, 0.8393, 0.5432], ["C", "2i", 0.3273, 0.9517, 0.8237], ["C", "2i", 0.3294, 0.3807, 0.352], ["C", "2i", 0.3601, 0.2831, 0.0817], ["C", "2i", 0.3893, 0.2581, 0.6704], ["As", "2i", 0.1992, 0.1103, 0.9068], ["H", "2i", 0.005, 0.1719, 0.3654], ["H", "2i", 0.0228, 0.2443, 0.7601], ["H", "2i", 0.0429, 0.6656, 0.4946], ["H", "2i", 0.0918, 0.0922, 0.6286], ["H", "2i", 0.0817, 0.6871, 0.6975], ["H", "2i", 0.0655, 0.3904, 0.0508], ["H", "2i", 0.1174, 0.5314, 0.2478], ["H", "2i", 0.151, 0.5164, 0.83], ["H", "2i", 0.2195, 0.5586, 0.1117], ["H", "2i", 0.2705, 0.7637, 0.4193], ["H", "2i", 0.2774, 0.4497, 0.442], ["H", "2i", 0.3361, 0.559, 0.7741], ["H", "2i", 0.3413, 0.1644, 0.5521], ["H", "2i", 0.332, 0.8851, 0.903], ["H", "2i", 0.4177, 0.3138, 0.387], ["H", "2i", 0.4437, 0.9102, 0.5741], ["H", "2i", 0.4142, 0.3556, 0.0263], ["H", "2i", 0.4484, 0.0131, 0.8413], ["H", "2i", 0.4616, 0.2048, 0.7457], ["H", "2i", 0.4495, 0.2248, 0.1326], ["H", "2i", 0.4691, 0.3542, 0.6633], ["Cl", "2i", 0.2045, 0.9199, 0.1492]], "relaxed_in": "r²SCAN+rVV10", "starting_structure": "a measured one from the Crystallography Open Database"}, "values": {"gap_slope_with_pressure_meV_per_GPa": 59.0, "gap_slope_with_log_volume_eV": -0.65, "least_direct_gap_slope_with_log_volume_eV": -0.81, "hydrostatic_bulk_modulus_GPa": 11.1}, "ground_state": {"method": "r²SCAN+rVV10", "program": "dft", "energy_above_hull_meV_per_atom": 136, "band_gap_eV": 2.86, "band_gap_with_spin_orbit_eV": 2.71, "magnetic_order": "none"}, "notes_on_the_results": {"notes": ["With 2% less and more volume (steps of 0.02 in ln V), and the shape and atoms relaxed, the pressure changes by +0.24 and −0.20 GPa, which is a bulk modulus of 11.1 GPa. Each 1% of volume changes a by 0.08%, b by 0.44% and c by 0.32%, and the angles too.", "The r²SCAN+rVV10 gap changes by +14 meV when squeezed and by −12 meV when stretched, so dE/d ln V is −0.65 eV and dE/dP is 59.0 meV per GPa.", "The least direct gap changes by +17 meV when squeezed and by −15 meV when stretched, so its dE/d ln V is −0.81 eV and its dE/dP is 72.8 meV per GPa.", "A slope of under 1 eV in the volume is within the method's error, so even its sign is unsure.", "The remaining notes are on the crystal's structure and ground state.", "Its volume ends 6% smaller than in the measured structure from which it began. The calculation leaves out thermal and zero-point expansion."]}, "run_times": {"this_property": ["r²SCAN+rVV10 relaxation in a fixed cell, 11 runs (71 atoms, 64 k-points): from 17 s (1 step) to 8.9 min (11 steps) on 16 vCPUs, summing to 25 min.", "r²SCAN+rVV10 single point with band energies, 3 runs (71 atoms, 18 k-points): from 11 s to 28 s (both of those: bands at 55 k-points) on 16 vCPUs, summing to 52 s.", "Together these used 7.0 vCPU-hours."]}}